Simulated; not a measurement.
{"material": "amorphous Si₀.₉Zn₀.₁O₁.₉ on monolayer MoS₂", "family": "amorphous insulators on monolayer channels", "design": {"channel": "MoS2", "host": "Si", "guest": "Zn", "share": 0.1, "nitrogen": 0}, "what": "one periodic stack of amorphous Si₀.₉Zn₀.₁O₁.₉ and monolayer MoS₂, with two interfaces", "formula": "Mo12Zn4H8O88S24Si40", "method": "A stack is periodic, with one perfect trigonal prismatic sheet of 12 formula units between the two faces of a film of the insulator. The film was melted and quenched alone by the learned potential PET-MAD, with every mass set to 25 u, and four hydrogens on each face, which extra anions balance (two H₂O in an oxide). Restraints kept it within 21 Å, the anions apart, and each hydrogen on an anion near its face. That potential, with D3's dispersion, laid the sheet on the film and set the stack's height. Then r²SCAN+rVV10 relaxed its atoms for up to about eight steps at Γ, and r²SCAN at one other k-point lined up the sheet and the film's middle by the potentials at their atoms. The insulator's edges are medians over 6 cells of the glass alone, which PET-MAD quenched and r²SCAN relaxed. They are from PBE0 with 1/ε∞ of exact exchange, in one snapshot of PET-MAD's zero-point and 300 K vibrations. The sheet is cut from the 2H crystal, as r²SCAN+rVV10 relaxes that. Its edges are the free sheet's in HSE06, each moved as spin–orbit coupling moves r²SCAN's. The code is our DFT code, but for the crystal, the spin–orbit shifts and the glass's ε∞, which are VASP's.", "check_against_measurements": {"summary": "This method failed its check, against 20 barriers for holes by photoemission on MoS₂ and WS₂ of one or more layers. A change of insulator was 1.31 eV off (root mean square), where 0.5 was allowed and predicting no change gives 1.28. The values were 1.0 eV off, and the worst, one each of TiO₂ and ZnO, 2.5 eV. Three changes of channel on silica were 0.95 eV off, against 0.57. Six conduction edges by internal photoemission were from 0.4 eV too low to 1.4 eV too high. These figures are from before hydrogen was tethered to the anions in the melt. The channel's gap, which the barrier for electrons subtracts, is unchecked, as are the density, the permittivity and the bonds.", "properties": {}}, "caveats": ["The barriers rest on the dipoles of the film's faces, which the potential and the assumed amount of hydrogen set, and the standard errors leave that out. The potential feels no long-range field, and nothing keeps a film unpolarised. So a stack's barriers are for the film's middle, between faces whose own can differ by 2 eV. An insulator that is grown on a sheet may meet it quite differently, and its screening of the sheet's gap isn't included.", "A stack has a gap if r²SCAN gives it over 0.3 eV at its one k-point. The others are averaged in, and the mean is unsound if they are the majority.", "By our own rule, a cell is partly crystallised if its cations' strongest Bragg peak is over half a perfect crystal's. Glassy ones have 0.15 to 0.4 of it, and some lie between.", "The hybrid's gaps of these glasses can miss those of real films by about 2 eV either way. Silica's is 9.9 eV against a measured 8.9 (Afanas'ev and Stesmans, 2000).", "The quick quench leaves defects in some films, such as molecules of water, or silicon with under four anions."], "against_photoemission": "This very pair wasn't compared. In the check's SiO₂ on monolayer MoS₂, the insulator's conduction edge over the channel's valence edge is 1.41 eV above one group's measured value. In the check's SiO₂ on multilayer MoS₂, the insulator's conduction edge over the channel's valence edge is 0.97 eV above one group's measured value. This design may miss by another amount.", "this_stack": {"electron_barrier_ev": 2.814, "hole_barrier_ev": 3.998, "r2scan_gap_at_one_k_point_ev": 2.139}, "mean_of_all_stacks": {"electron_barrier_ev": 2.503, "hole_barrier_ev": 4.311, "percent_with_a_gap": 100.0}, "partly_crystallised": false, "strongest_bragg_peak_of_the_cations": 0.198, "closest_pair_across_without_hydrogen": {"atoms": "S–O", "angstrom": 2.95}, "hydrogens_on_no_anion": 0, "oxygens_with_two_or_more_hydrogens": 0, "silicons_with_under_four_anions": 0, "quench_ps": 13.8, "structure_from_learned_potential": {"lattice_angstrom": [[11.0, 0.0, 0.0], [-5.5, 9.526, 0.0], [0.0, 0.0, 28.634]], "sites_fractional": [["Mo", 0.1569, 0.6693, 0.0545], ["S", 0.8246, 0.3356, 0.0006], ["S", 0.8236, 0.3363, 0.1091], ["Mo", 0.3242, 0.0034, 0.0541], ["S", 0.991, 0.67, 0.0002], ["S", 0.9912, 0.6703, 0.109], ["Mo", 0.1575, 0.1688, 0.0549], ["S", 0.8243, 0.8367, 0.0008], ["S", 0.8251, 0.836, 0.1091], ["Mo", 0.3236, 0.5019, 0.0555], ["S", 0.99, 0.1683, 0.001], ["S", 0.9911, 0.1692, 0.1096], ["Mo", 0.4915, 0.8365, 0.0551], ["S", 0.1574, 0.5018, 0.0009], ["S", 0.1568, 0.5032, 0.1093], ["Mo", 0.4915, 0.3359, 0.0548], ["S", 0.1574, 0.0032, 0.0002], ["S", 0.1581, 0.0024, 0.1088], ["Mo", 0.6577, 0.6695, 0.0549], ["S", 0.3245, 0.3364, 0.0008], ["S", 0.3248, 0.3356, 0.1095], ["Mo", 0.8242, 0.0025, 0.0553], ["S", 0.4885, 0.6687, 0.0018], ["S", 0.4911, 0.6696, 0.1096], ["Mo", 0.6575, 0.1689, 0.0547], ["S", 0.3248, 0.8361, 0.0003], ["S", 0.3243, 0.8374, 0.1079], ["Mo", 0.8248, 0.5032, 0.0546], ["S", 0.4918, 0.17, 0.0003], ["S", 0.4906, 0.1684, 0.1085], ["Mo", 0.9916, 0.8365, 0.0546], ["S", 0.6578, 0.5029, 0.0005], ["S", 0.6588, 0.504, 0.1088], ["Mo", 0.9903, 0.335, 0.0552], ["S", 0.6583, 0.0025, 0.0008], ["S", 0.6578, 0.0033, 0.1093], ["O", 0.258, 0.9928, 0.6734], ["O", 0.3299, 0.4088, 0.6998], ["Si", 0.1997, 0.8273, 0.824], ["O", 0.6295, 0.3631, 0.3839], ["Si", 0.9181, 0.9411, 0.6097], ["O", 0.8732, 0.2501, 0.4534], ["O", 0.1657, 0.6122, 0.566], ["O", 0.4539, 0.2585, 0.6862], ["O", 0.5458, 0.4365, 0.755], ["O", 0.4192, 0.721, 0.2643], ["O", 0.5842, 0.7637, 0.5245], ["O", 0.5471, 0.3518, 0.1992], ["O", 0.1894, 0.7603, 0.489], ["O", 0.9123, 0.5542, 0.7324], ["Si", 0.2014, 0.26, 0.4119], ["Si", 0.928, 0.5417, 0.7888], ["O", 0.4397, 0.1133, 0.3564], ["O", 0.1044, 0.297, 0.8985], ["O", 0.5617, 0.8193, 0.7679], ["O", 0.224, 0.1916, 0.8481], ["O", 0.2147, 0.3747, 0.3738], ["O", 0.4014, 0.2542, 0.5175], ["O", 0.5452, 0.8997, 0.6844], ["O", 0.3412, 0.8333, 0.8039], ["O", 0.4425, 0.4778, 0.2451], ["O", 0.4454, 0.1639, 0.8252], ["O", 0.5034, 0.1702, 0.4478], ["O", 0.2401, 0.0196, 0.4705], ["Si", 0.6916, 0.7251, 0.5498], ["O", 0.7588, 0.3109, 0.2991], ["Si", 0.801, 0.4767, 0.296], ["Zn", 0.7734, 0.086, 0.8046], ["O", 0.1292, 0.7268, 0.642], ["Si", 0.8638, 0.6426, 0.4888], ["Si", 0.6898, 0.6986, 0.6519], ["O", 0.3427, 0.6499, 0.7224], ["O", 0.9851, 0.2485, 0.5341], ["Si", 0.1432, 0.3458, 0.3224], ["O", 0.0409, 0.9017, 0.6163], ["Si", 0.8541, 0.2383, 0.2921], ["O", 0.3742, 0.4569, 0.8754], ["O", 0.6686, 0.9926, 0.47], ["Si", 0.221, 0.3345, 0.8578], ["O", 0.3991, 0.9609, 0.2808], ["O", 0.6695, 0.1408, 0.3932], ["O", 0.8051, 0.8654, 0.6511], ["O", 0.5076, 0.0811, 0.6395], ["Si", 0.7443, 0.5263, 0.3905], ["Si", 0.3174, 0.793, 0.2647], ["Zn", 0.1355, 0.7565, 0.3504], ["O", 0.1183, 0.2681, 0.4568], ["O", 0.9337, 0.953, 0.3264], ["Si", 0.5074, 0.7639, 0.7156], ["Si", 0.871, 0.6677, 0.7134], ["O", 0.4594, 0.7216, 0.8528], ["Si", 0.0992, 0.0637, 0.3318], ["O", 0.095, 0.4853, 0.4849], ["O", 0.6558, 0.4716, 0.2825], ["O", 0.6521, 0.9871, 0.5976], ["O", 0.9196, 0.5611, 0.2577], ["O", 0.4211, 0.2238, 0.2765], ["Si", 0.508, 0.6103, 0.8663], ["O", 0.7801, 0.0749, 0.3069], ["Si", 0.4916, 0.845, 0.815], ["Si", 0.0995, 0.6113, 0.5161], ["O", 0.012, 0.8135, 0.7033], ["O", 0.2283, 0.4698, 0.2862], ["O", 0.6737, 0.6234, 0.3876], ["Si", 0.2254, 0.6705, 0.6176], ["Si", 0.3696, 0.1775, 0.467], ["O", 0.2384, 0.3261, 0.5777], ["Si", 0.3703, 0.0783, 0.305], ["Si", 0.2928, 0.2162, 0.5601], ["O", 0.3518, 0.1697, 0.6029], ["O", 0.1334, 0.8262, 0.4048], ["O", 0.1346, 0.2032, 0.3017], ["Zn", 0.5585, 0.7799, 0.4615], ["O", 0.6002, 0.6528, 0.9139], ["O", 0.1824, 0.3902, 0.8107], ["Si", 0.0445, 0.3442, 0.7781], ["O", 0.5736, 0.6784, 0.6899], ["O", 0.9576, 0.4161, 0.7998], ["Si", 0.3959, 0.5671, 0.2792], ["Si", 0.138, 0.8551, 0.459], ["O", 0.6645, 0.8233, 0.34], ["O", 0.6291, 0.6472, 0.5995], ["Si", 0.4056, 0.3319, 0.7253], ["Si", 0.561, 0.1985, 0.3945], ["O", 0.8298, 0.0353, 0.3958], ["Si", 0.2911, 0.1341, 0.8092], ["O", 0.8187, 0.5521, 0.4407], ["O", 0.3815, 0.8054, 0.6124], ["Si", 0.3942, 0.1268, 0.6512], ["O", 0.1966, 0.9654, 0.8053], ["O", 0.9786, 0.8049, 0.4774], ["Zn", 0.6684, 0.9799, 0.5356], ["O", 0.2178, 0.5385, 0.6462], ["O", 0.7693, 0.614, 0.6679], ["O", 0.9774, 0.1095, 0.61], ["Si", 0.247, 0.4974, 0.6981], ["O", 0.4809, 0.6941, 0.4079], ["O", 0.1314, 0.1029, 0.5426], ["Si", 0.5141, 0.3796, 0.2521], ["Si", 0.8021, 0.9731, 0.3425], ["O", 0.1983, 0.0028, 0.3131], ["O", 0.9876, 0.3236, 0.3271], ["O", 0.9387, 0.5793, 0.5219], ["Si", 0.0191, 0.3174, 0.4817], ["O", 0.7724, 0.5001, 0.81], ["O", 0.1018, 0.4083, 0.7264], ["O", 0.2957, 0.2116, 0.7604], ["O", 0.8547, 0.5582, 0.347], ["O", 0.2557, 0.7814, 0.2125], ["O", 0.7287, 0.6322, 0.5149], ["O", 0.897, 0.2541, 0.2373], ["O", 0.1826, 0.7055, 0.2978], ["O", 0.611, 0.9946, 0.8343], ["O", 0.3476, 0.2792, 0.4309], ["O", 0.9405, 0.1782, 0.7783], ["O", 0.605, 0.606, 0.8251], ["O", 0.7807, 0.6888, 0.7546], ["O", 0.4702, 0.5705, 0.3279], ["Si", 0.5236, 0.9435, 0.632], ["O", 0.8353, 0.8751, 0.5604], ["O", 0.0558, 0.6887, 0.8079], ["Si", 0.6725, 0.5554, 0.7862], ["O", 0.1255, 0.1081, 0.3863], ["Si", 0.1122, 0.8588, 0.6579], ["O", 0.1978, 0.8204, 0.881], ["Si", 0.5702, 0.6767, 0.3675], ["Si", 0.7601, 0.1043, 0.4289], ["Si", 0.0744, 0.2019, 0.5667], ["H", 0.9392, 0.2019, 0.2258], ["H", 0.0187, 0.6077, 0.2664], ["H", 0.3159, 0.7987, 0.186], ["H", 0.5779, 0.2848, 0.195], ["H", 0.1009, 0.3748, 0.9123], ["H", 0.2783, 0.8934, 0.8968], ["H", 0.674, 0.7483, 0.9175], ["H", 0.5248, 0.257, 0.827]]}, "structure_after_r2scan": {"lattice_angstrom": [[11.0, 0.0, 0.0], [-5.5, 9.526, 0.0], [0.0, 0.0, 28.634]], "sites_fractional": [["Mo", 0.1384, 0.6765, 0.0548], ["S", 0.806, 0.344, 0.0008], ["S", 0.8049, 0.3435, 0.11], ["Mo", 0.3054, 0.011, 0.0545], ["S", 0.9718, 0.6765, 0.0004], ["S", 0.9729, 0.6775, 0.1097], ["Mo", 0.1391, 0.1772, 0.0553], ["S", 0.8055, 0.8438, 0.0006], ["S", 0.8058, 0.8432, 0.1095], ["Mo", 0.3052, 0.5102, 0.0556], ["S", 0.9721, 0.177, 0.0011], ["S", 0.9724, 0.1768, 0.1101], ["Mo", 0.4728, 0.844, 0.055], ["S", 0.1385, 0.5092, 0.0007], ["S", 0.1386, 0.5108, 0.1099], ["Mo", 0.4728, 0.3442, 0.0554], ["S", 0.1386, 0.0111, 0.0002], ["S", 0.1392, 0.0101, 0.1095], ["Mo", 0.6384, 0.6768, 0.055], ["S", 0.306, 0.3441, 0.0008], ["S", 0.3061, 0.3437, 0.1101], ["Mo", 0.8057, 0.0105, 0.0553], ["S", 0.4705, 0.6766, 0.0011], ["S", 0.4723, 0.6774, 0.1099], ["Mo", 0.6391, 0.177, 0.055], ["S", 0.3058, 0.8437, 0.0002], ["S", 0.3059, 0.8446, 0.1085], ["Mo", 0.8057, 0.5107, 0.0554], ["S", 0.4729, 0.1781, 0.0003], ["S", 0.4716, 0.176, 0.1092], ["Mo", 0.9727, 0.8436, 0.0549], ["S", 0.6393, 0.5099, 0.0009], ["S", 0.6393, 0.5119, 0.1096], ["Mo", 0.972, 0.3435, 0.0556], ["S", 0.6395, 0.0105, 0.0005], ["S", 0.639, 0.0105, 0.1098], ["O", 0.2625, 0.9903, 0.6734], ["O", 0.3328, 0.4094, 0.7002], ["Si", 0.2034, 0.8257, 0.8229], ["O", 0.6387, 0.3605, 0.3846], ["Si", 0.922, 0.9401, 0.6101], ["O", 0.8805, 0.2493, 0.4539], ["O", 0.1792, 0.6195, 0.5643], ["O", 0.4543, 0.2597, 0.6839], ["O", 0.5512, 0.4364, 0.7535], ["O", 0.4269, 0.72, 0.2642], ["O", 0.5881, 0.762, 0.5249], ["O", 0.5669, 0.3525, 0.2012], ["O", 0.1923, 0.7607, 0.4864], ["O", 0.9138, 0.5505, 0.732], ["Si", 0.2094, 0.2618, 0.4113], ["Si", 0.9313, 0.5392, 0.7883], ["O", 0.4474, 0.1104, 0.3562], ["O", 0.1004, 0.2915, 0.8957], ["O", 0.5651, 0.8142, 0.7684], ["O", 0.2257, 0.1887, 0.8469], ["O", 0.2228, 0.3753, 0.3727], ["O", 0.4054, 0.2512, 0.5166], ["O", 0.5544, 0.9009, 0.6853], ["O", 0.3453, 0.8312, 0.8034], ["O", 0.4554, 0.4784, 0.245], ["O", 0.4472, 0.1608, 0.8255], ["O", 0.5073, 0.1661, 0.4474], ["O", 0.2427, 0.0195, 0.4686], ["Si", 0.6953, 0.7235, 0.5503], ["O", 0.7651, 0.3078, 0.2998], ["Si", 0.8091, 0.4739, 0.2971], ["Zn", 0.7747, 0.0841, 0.8028], ["O", 0.1334, 0.7255, 0.6409], ["Si", 0.8689, 0.6426, 0.4897], ["Si", 0.6939, 0.6981, 0.6524], ["O", 0.3455, 0.6514, 0.7211], ["O", 0.9958, 0.2516, 0.5342], ["Si", 0.151, 0.3445, 0.3212], ["O", 0.0443, 0.9001, 0.6166], ["Si", 0.8609, 0.236, 0.292], ["O", 0.3722, 0.4539, 0.8746], ["O", 0.6775, 0.9902, 0.4705], ["Si", 0.2206, 0.3309, 0.8563], ["O", 0.4038, 0.9586, 0.28], ["O", 0.6758, 0.1369, 0.3939], ["O", 0.8087, 0.8651, 0.6515], ["O", 0.5151, 0.0819, 0.6412], ["Si", 0.7533, 0.524, 0.391], ["Si", 0.3225, 0.7892, 0.2655], ["Zn", 0.1319, 0.7503, 0.3503], ["O", 0.1281, 0.272, 0.4564], ["O", 0.94, 0.9492, 0.3274], ["Si", 0.5116, 0.7627, 0.7159], ["Si", 0.8746, 0.6658, 0.7137], ["O", 0.4632, 0.7197, 0.8529], ["Si", 0.1054, 0.0618, 0.3321], ["O", 0.1, 0.4867, 0.4844], ["O", 0.6645, 0.4714, 0.2849], ["O", 0.6584, 0.988, 0.598], ["O", 0.9271, 0.5586, 0.2586], ["O", 0.4291, 0.2234, 0.277], ["Si", 0.5087, 0.6059, 0.8664], ["O", 0.7886, 0.0734, 0.3077], ["Si", 0.4951, 0.8423, 0.8151], ["Si", 0.1065, 0.614, 0.5153], ["O", 0.0167, 0.8106, 0.7034], ["O", 0.2377, 0.4664, 0.2845], ["O", 0.6839, 0.6214, 0.3861], ["Si", 0.2325, 0.672, 0.617], ["Si", 0.3744, 0.1764, 0.4659], ["O", 0.2463, 0.3216, 0.5783], ["Si", 0.3768, 0.0765, 0.3048], ["Si", 0.2971, 0.2104, 0.5594], ["O", 0.3539, 0.1572, 0.6008], ["O", 0.1244, 0.8249, 0.4033], ["O", 0.1391, 0.1997, 0.3015], ["Zn", 0.5653, 0.7792, 0.4616], ["O", 0.5977, 0.6453, 0.9144], ["O", 0.1845, 0.3849, 0.8083], ["Si", 0.0461, 0.3415, 0.7763], ["O", 0.5769, 0.6762, 0.6902], ["O", 0.9612, 0.4137, 0.7993], ["Si", 0.4053, 0.5663, 0.2785], ["Si", 0.1379, 0.8552, 0.4577], ["O", 0.6698, 0.8234, 0.3421], ["O", 0.6329, 0.6464, 0.6001], ["Si", 0.4094, 0.3319, 0.7246], ["Si", 0.5679, 0.1953, 0.3945], ["O", 0.8403, 0.0363, 0.3964], ["Si", 0.2938, 0.1316, 0.8085], ["O", 0.8252, 0.5513, 0.4418], ["O", 0.3887, 0.8071, 0.6138], ["Si", 0.3979, 0.1242, 0.6508], ["O", 0.2005, 0.9631, 0.8033], ["O", 0.9808, 0.8056, 0.4782], ["Zn", 0.6737, 0.9756, 0.5362], ["O", 0.2226, 0.5378, 0.6448], ["O", 0.7738, 0.6137, 0.6679], ["O", 0.9834, 0.1088, 0.6098], ["Si", 0.2502, 0.4979, 0.6973], ["O", 0.4876, 0.6838, 0.4095], ["O", 0.135, 0.1003, 0.5416], ["Si", 0.5258, 0.3795, 0.2529], ["Si", 0.8098, 0.9715, 0.3435], ["O", 0.2053, 0.0018, 0.3135], ["O", 0.9962, 0.3247, 0.3259], ["O", 0.9464, 0.5821, 0.5229], ["Si", 0.0276, 0.3189, 0.4817], ["O", 0.7765, 0.4988, 0.8098], ["O", 0.1036, 0.409, 0.725], ["O", 0.3016, 0.2101, 0.7596], ["O", 0.8662, 0.5548, 0.3483], ["O", 0.2512, 0.7704, 0.2147], ["O", 0.7329, 0.6301, 0.5158], ["O", 0.8996, 0.2498, 0.2369], ["O", 0.1927, 0.701, 0.3005], ["O", 0.6144, 0.9934, 0.8337], ["O", 0.3561, 0.2809, 0.43], ["O", 0.9401, 0.1755, 0.7754], ["O", 0.6058, 0.6002, 0.8253], ["O", 0.7849, 0.6877, 0.7549], ["O", 0.4775, 0.5699, 0.3277], ["Si", 0.5313, 0.9449, 0.6331], ["O", 0.8385, 0.8742, 0.5609], ["O", 0.0599, 0.6868, 0.8065], ["Si", 0.6757, 0.5528, 0.786], ["O", 0.1328, 0.109, 0.3864], ["Si", 0.1163, 0.8565, 0.6579], ["O", 0.198, 0.8181, 0.8796], ["Si", 0.5776, 0.6733, 0.3677], ["Si", 0.7683, 0.1028, 0.4295], ["Si", 0.0816, 0.201, 0.5668], ["H", 0.9318, 0.1909, 0.2236], ["H", 0.0266, 0.6023, 0.2661], ["H", 0.3047, 0.81, 0.1866], ["H", 0.5823, 0.2746, 0.1973], ["H", 0.0996, 0.367, 0.9123], ["H", 0.2787, 0.8851, 0.897], ["H", 0.6872, 0.7301, 0.9156], ["H", 0.5157, 0.2491, 0.8385]]}, "definitions": "The barrier for holes is the channel's valence edge less the insulator's, and that for electrons is the insulator's conduction edge less the channel's. By our own rule, the glass's valence edge passes over one filled level for every 20 anions, which in oxides usually puts it 0.2 to 0.7 eV under the highest, and with nitrogen can put it further. Its conduction edge passes over up to as many empty levels that are spread over fewer than ten atoms.", "run_times": ["r²SCAN and HSE06 on the channel in our DFT code, 2 runs (3 to 12 atoms): 8 to 30 s each on 16 vCPUs (AMD EPYC, Intel Xeon).", "melt, quench and vibrations of the glass with PET-MAD, 6 runs (116 atoms): 1,247 to 2,965 s each on 4 vCPUs (AMD EPYC, Intel Xeon).", "r²SCAN relaxation of the glass in our DFT code, 6 runs (116 atoms): 167 to 259 s each on 16 vCPUs (AMD EPYC, Intel Xeon).", "levels of the glass in our DFT code, once with HSE06 and twice with dielectric-dependent PBE0, 6 runs (116 atoms): 216 to 389 s each on 16 vCPUs (AMD EPYC, Intel Xeon).", "melt and quench of the film with PET-MAD, 16 runs (140 atoms): 1,826 to 2,728 s each on 4 vCPUs (AMD EPYC).", "relaxation of the sheet on the film with PET-MAD and D3, 16 runs (176 atoms): 410 to 1,169 s each on 4 vCPUs (AMD EPYC).", "r²SCAN+rVV10 relaxation of the stack in our DFT code, 16 runs (176 atoms): 52 to 173 s each on 16 vCPUs (AMD EPYC, Intel Xeon)."]}